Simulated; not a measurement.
{"formula": "MgAu2", "space_group": "Cmcm", "property": "band gap", "method": {"name": "HSE06, without phonons or spin–orbit coupling", "program": "dft", "known_error": "In our tests HSE06 closed several narrow gaps, of up to 0.3 eV, and an optical one of 0.75 eV. A zero can also be false where the real crystal has a lower symmetry."}, "caution": "The crystal's structure or ground state is in some doubt; see the notes after the results.", "structure": {"cell": {"a": 3.897, "b": 12.834, "c": 4.171}, "sites": [["Mg", "4c", 0, 0.094, 0.25], ["Au", "4c", 0, 0.4255, 0.25], ["Au", "4c", 0, 0.7533, 0.25]], "relaxed_in": "r²SCAN", "starting_structure": "a calculated one from the Alexandria database"}, "values": {"band_gap_eV": 0.0, "band_gap_with_spin_orbit_eV": null}, "ground_state": {"method": "r²SCAN", "program": "dft", "energy_above_hull_meV_per_atom": 4, "band_gap_eV": 0.0, "band_gap_with_spin_orbit_eV": 0.0, "magnetic_order": "none"}, "notes_on_the_results": {"notes": ["HSE06 with spin–orbit coupling wasn't run, since so plain a metal would have no gap with it either.", "The remaining notes are on the crystal's structure and ground state.", "The crystal's relaxation moved far from the starting structure."]}, "run_times": {"this_property": ["HSE06 single point with band energies (6 atoms, 189 k-points, bands at 12 k-points): 2.3 min on 16 vCPUs (AMD EPYC)."]}}